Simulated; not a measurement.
{"material": "amorphous SiO₂/largely crystalline HfO₂ with an oxide layer of 50% Ge and 50% Ti", "family": "dipole layers between amorphous silica and largely crystalline hafnia", "design": {"dopant": "Ge", "codopant": "Ti", "share": 50}, "added_cations_1e14_per_cm2": {"Ge": 3.63, "Ti": 3.63}, "method": "Learned potentials made this structure. NEP89 quenched the two films, and PET-MAD relaxed them, and then, with every mass set to 25 u, melted the middle of the stack at 5000 K, held it at 3200 K for 4.5 ps, cooled it to 1400 K in 9 ps and then to 100 K, and relaxed it. r²SCAN at 500 eV (PAW, Γ point, dipole correction) then relaxed it for up to 12 steps, towards 0.12 eV/Å. Atoms tagged 0 stayed where the potentials put them, and those tagged 2 moved as one body. The undoped stacks' and crystalline oxides' values were calculated beforehand in the DFT code, with the same PAW files. A threshold shift is the vacuum step of a blank, which is the same stack with a layer of HfO₂, less this stack's.", "check_against_measurements": "This method missed its check: for six elements, differences between mean shifts were 0.32 V off, where 0.25 was allowed and predicting no change gives 0.44. That supports a large change's direction, and not its size. The other quantities are unchecked. No measured shift was compared for Ge. Measured with Ti alone, in other stacks: about +0.25 V for 1 nm of its oxide (Maeng et al., Applied Physics Letters 96, 082905, 2010).", "limits": "There is no silicon channel, gate metal or fixed charge, and the layer was put at the interface by hand. The potentials have no explicit long-range electrostatics. PET-MAD's energies favour large dipoles more than r²SCAN's do, so it probably exaggerates differences between layers. The slab's free faces can set its gap. The melt's height is fixed by an assumed volume for each oxide, which the added thickness mostly repeats.", "note": "This is one small glass. Its step scatters from glass to glass by 0.6 to 1.2 V, depending on the layer, so only the mean of many is a prediction. A state's shares are as the DFT code divides it among the atoms, and another division would give other shares.", "zero_of_the_shifts": "The blank only adds HfO₂ to HfO₂, which should shift nothing, yet its vacuum step lies 0.26 ± 0.05 V from that of the stack with no layer, for an unknown cause. So the zero of these shifts is unsure by about that much, and those from the blank were mostly more negative than the measured ones. This layer's mean shift is negative from the blank and positive from the stack with no layer, so the calculation doesn't show which way it moves a threshold.", "threshold_shift_of_all_cells_V": {"mean": -0.12, "standard_error": 0.07, "cells": 124, "mean_from_the_stack_with_no_layer": 0.134}, "r2SCAN": {"vacuum_step_hafnia_less_silica_eV": -0.936, "slab_gap_eV": 2.698, "highest_filled_state_shares": {"O": 0.95, "Si": 0.0, "Hf": 0.05, "Ge": 0.0, "Ti": 0.0}, "lowest_empty_state_shares": {"O": 0.18, "Si": 0.0, "Hf": 0.01, "Ge": 0.0, "Ti": 0.8}, "threshold_shift_V": -0.926, "largest_force_left_eV_per_angstrom": 0.109, "dopants": {"Ge": {"effective_coordination_number": 4.21, "oxygen_bond_angstrom": 1.759, "share_of_its_oxygens_on_Si": 0.27, "share_of_its_oxygens_on_Hf": 0.53}, "Ti": {"effective_coordination_number": 4.51, "oxygen_bond_angstrom": 1.88, "share_of_its_oxygens_on_Si": 0.19, "share_of_its_oxygens_on_Hf": 0.62}}, "Si_O_Si_bridges": 44, "oxygens_on_one_Si": 8, "O_O_bonds": 0}, "structure_from_the_learned_potentials": {"cell_angstrom": [10.5, 10.5, 29.0], "elements": "O O O O Si O Si O O O O O Si O O Si Si Si O Si Si O O O Si O Si O O Si O O O Si O O O O O Si Si O O Si O O O O O Si Si O O O O O O Si Si O Si O O O Si Si O O Si O O Si O Hf Hf O O O O O O O O O O O O Hf O O Hf Hf O O O Hf Hf O O Hf O Hf Hf O Hf Hf Hf Hf O O Hf O Hf O O O O O O O O O O Hf O O O O Hf Hf Hf Hf O O O O Hf O Hf O O Hf O O Ge O O O O O O Ti O O Ti Ti Ge O Ge O O O Ge Ti O O O O", "tags": "010011110010000101000110111100010010000011101100100010111111000110101101212112222211122112221222111211121121112222121111211121222112122222212111111111111111111111111111", "positions_angstrom": [[7.958, 3.794, 7.628], [6.378, 8.596, 9.92], [5.118, 6.359, 5.328], [9.864, 5.05, 6.077], [2.827, 9.851, 9.478], [0.812, 2.954, 9.782], [4.495, 4.273, 10.19], [6.32, 10.221, 12.013], [9.252, 0.925, 7.779], [0.346, 1.408, 5.646], [4.663, 3.576, 11.654], [6.62, 9.999, 7.642], [1.799, 3.466, 8.59], [5.679, 4.941, 7.417], [5.818, 0.955, 5.469], [1.356, 8.065, 11.422], [1.825, 1.175, 6.324], [6.045, 8.718, 11.491], [1.164, 7.209, 6.535], [4.845, 2.131, 6.02], [5.746, 4.946, 5.784], [5.983, 3.844, 9.628], [7.024, 2.298, 11.653], [1.703, 10.051, 6.329], [1.076, 1.47, 10.419], [4.504, 8.281, 11.656], [7.852, 6.349, 11.94], [7.01, 4.96, 11.901], [5.318, 7.782, 7.658], [0.31, 5.913, 7.109], [3.46, 8.271, 5.983], [1.767, 4.109, 13.673], [8.858, 8.914, 8.808], [5.643, 9.071, 8.591], [2.324, 9.24, 10.889], [2.117, 8.838, 8.408], [7.311, 4.863, 5.319], [4.976, 3.59, 5.268], [1.847, 2.175, 7.612], [2.095, 8.552, 6.81], [9.428, 7.481, 9.428], [0.685, 8.442, 12.832], [7.928, 0.499, 10.113], [9.296, 1.217, 6.15], [8.267, 4.484, 15.514], [3.261, 3.816, 9.256], [4.357, 10.012, 8.909], [9.771, 6.56, 8.134], [8.455, 6.652, 10.448], [6.4, 3.652, 8.101], [5.002, 7.804, 6.058], [8.697, 2.614, 5.574], [0.239, 7.755, 10.322], [8.28, 0.032, 5.6], [10.442, 0.366, 10.029], [8.69, 0.585, 12.746], [4.432, 5.874, 10.484], [9.117, 0.021, 9.127], [7.507, 0.782, 11.645], [2.302, 6.772, 11.663], [6.719, 10.214, 6.005], [3.318, 1.574, 5.746], [5.481, 2.404, 7.53], [1.31, 1.709, 12.003], [9.434, 0.941, 14.141], [8.514, 4.124, 6.131], [2.427, 0.896, 9.714], [6.064, 8.851, 5.38], [6.213, 3.572, 12.196], [6.915, 7.637, 12.294], [1.253, 4.799, 7.841], [3.911, 6.77, 11.729], [6.193, 2.358, 21.909], [8.73, 9.291, 19.611], [7.657, 2.356, 23.301], [9.821, 9.688, 17.818], [10.092, 4.053, 20.039], [0.939, 5.859, 21.912], [0.94, 9.363, 21.908], [0.942, 2.362, 21.918], [8.915, 9.372, 21.711], [3.704, 7.612, 23.668], [7.24, 9.696, 17.472], [2.23, 0.55, 19.928], [2.191, 2.048, 17.872], [6.51, 4.104, 23.731], [3.667, 9.373, 21.712], [0.852, 0.549, 18.44], [4.663, 2.385, 18.247], [3.702, 4.11, 23.678], [5.08, 7.607, 22.202], [7.662, 5.856, 23.3], [4.828, 5.988, 18.076], [1.265, 7.611, 23.72], [8.918, 2.36, 21.719], [5.074, 0.609, 22.201], [6.021, 4.141, 18.455], [4.822, 9.178, 18.083], [6.144, 6.014, 15.173], [10.324, 0.612, 22.203], [4.806, 0.595, 20.011], [6.307, 7.507, 17.62], [3.422, 9.206, 19.617], [6.515, 7.607, 23.727], [3.547, 6.028, 19.632], [6.019, 0.669, 18.335], [7.662, 9.36, 23.297], [3.331, 2.333, 19.69], [7.528, 0.536, 19.74], [10.079, 0.541, 20.056], [2.412, 5.859, 23.297], [6.189, 9.358, 21.912], [2.41, 2.36, 23.306], [8.95, 4.111, 23.675], [4.805, 4.126, 20.092], [1.258, 0.609, 23.73], [2.33, 4.229, 19.417], [9.989, 2.471, 14.17], [2.34, 7.548, 19.408], [7.16, 2.379, 18.039], [8.949, 0.608, 23.676], [9.878, 7.63, 20.082], [7.573, 4.129, 19.825], [8.775, 5.887, 19.451], [6.507, 0.609, 23.726], [0.468, 0.305, 14.224], [3.7, 0.612, 23.674], [1.261, 4.113, 23.732], [10.327, 7.612, 22.199], [8.623, 2.357, 19.579], [9.039, 6.291, 15.16], [10.326, 4.108, 22.206], [4.415, 6.232, 13.162], [8.917, 5.862, 21.715], [8.954, 7.613, 23.668], [3.669, 5.857, 21.715], [2.411, 9.364, 23.296], [3.667, 2.364, 21.72], [5.074, 4.105, 22.206], [10.044, 5.552, 17.927], [6.191, 5.855, 21.916], [0.706, 3.998, 18.224], [4.774, 7.641, 20.169], [7.485, 7.723, 19.263], [8.72, 9.388, 16.394], [6.117, 3.347, 13.787], [8.846, 6.303, 13.207], [2.324, 9.731, 17.709], [10.004, 8.501, 15.316], [0.44, 6.038, 15.204], [2.511, 9.113, 15.028], [6.508, 4.233, 15.269], [7.952, 7.722, 16.26], [4.451, 0.7, 16.425], [3.525, 2.463, 16.471], [3.671, 9.558, 16.449], [1.853, 5.091, 15.119], [2.679, 1.972, 14.961], [4.597, 6.759, 14.815], [5.1, 3.688, 16.337], [8.575, 0.363, 15.391], [1.995, 4.05, 16.526], [0.894, 9.102, 14.42], [1.31, 2.342, 13.709], [4.953, 8.189, 15.783], [7.282, 5.674, 17.876], [3.131, 6.2, 15.516], [10.118, 2.259, 18.112]]}, "structure_after_r2SCAN": {"cell_angstrom": [10.5, 10.5, 29.0], "elements": "O O O O Si O Si O O O O O Si O O Si Si Si O Si Si O O O Si O Si O O Si O O O Si O O O O O Si Si O O Si O O O O O Si Si O O O O O O Si Si O Si O O O Si Si O O Si O O Si O Hf Hf O O O O O O O O O O O O Hf O O Hf Hf O O O Hf Hf O O Hf O Hf Hf O Hf Hf Hf Hf O O Hf O Hf O O O O O O O O O O Hf O O O O Hf Hf Hf Hf O O O O Hf O Hf O O Hf O O Ge O O O O O O Ti O O Ti Ti Ge O Ge O O O Ge Ti O O O O", "tags": "010011110010000101000110111100010010000011101100100010111111000110101101212112222211122112221222111211121121112222121111211121222112122222212111111111111111111111111111", "positions_angstrom": [[7.958, 3.794, 7.628], [6.356, 8.574, 9.925], [5.118, 6.359, 5.328], [9.864, 5.05, 6.077], [2.83, 9.832, 9.491], [0.835, 2.935, 9.8], [4.504, 4.228, 10.182], [6.273, 10.191, 11.996], [9.252, 0.925, 7.779], [0.346, 1.408, 5.646], [4.651, 3.54, 11.647], [6.62, 9.999, 7.642], [1.799, 3.466, 8.59], [5.679, 4.941, 7.417], [5.818, 0.955, 5.469], [1.349, 8.007, 11.382], [1.825, 1.175, 6.324], [6.05, 8.671, 11.507], [1.164, 7.209, 6.535], [4.845, 2.131, 6.02], [5.746, 4.946, 5.784], [5.992, 3.804, 9.627], [7.006, 2.27, 11.818], [1.703, 10.051, 6.329], [1.058, 1.434, 10.418], [4.526, 8.195, 11.712], [7.861, 6.296, 11.909], [6.961, 4.942, 11.876], [5.318, 7.782, 7.658], [0.31, 5.913, 7.109], [3.46, 8.271, 5.983], [1.611, 3.854, 13.722], [8.858, 8.914, 8.808], [5.643, 9.071, 8.591], [2.345, 9.185, 10.895], [2.117, 8.838, 8.408], [7.311, 4.863, 5.319], [4.976, 3.59, 5.268], [1.847, 2.175, 7.612], [2.095, 8.552, 6.81], [9.426, 7.476, 9.417], [0.534, 8.336, 12.722], [7.92, 0.533, 10.135], [9.296, 1.217, 6.15], [8.188, 4.283, 15.389], [3.269, 3.789, 9.24], [4.357, 10.012, 8.909], [9.771, 6.56, 8.134], [8.463, 6.631, 10.426], [6.4, 3.652, 8.101], [5.002, 7.804, 6.058], [8.697, 2.614, 5.574], [0.288, 7.707, 10.232], [8.28, 0.032, 5.6], [10.438, 0.334, 9.994], [8.646, 0.442, 12.766], [4.426, 5.836, 10.442], [9.092, 0.023, 9.13], [7.476, 0.75, 11.681], [2.303, 6.73, 11.674], [6.719, 10.214, 6.005], [3.318, 1.574, 5.746], [5.481, 2.404, 7.53], [1.2, 1.555, 12.02], [9.317, 0.683, 14.224], [8.514, 4.124, 6.131], [2.424, 0.871, 9.736], [6.064, 8.851, 5.38], [6.174, 3.572, 12.266], [6.976, 7.617, 12.292], [1.253, 4.799, 7.841], [3.91, 6.697, 11.707], [5.757, 1.806, 21.906], [8.369, 8.736, 19.604], [7.222, 1.804, 23.298], [9.458, 9.191, 17.811], [9.712, 3.502, 20.009], [0.504, 5.307, 21.909], [0.504, 8.811, 21.905], [0.507, 1.81, 21.915], [8.48, 8.82, 21.708], [3.268, 7.06, 23.664], [6.851, 9.265, 17.299], [1.825, 0.023, 19.928], [1.835, 1.56, 17.845], [6.074, 3.552, 23.728], [3.231, 8.821, 21.709], [0.497, 0.042, 18.431], [4.317, 1.908, 18.272], [3.266, 3.558, 23.675], [4.644, 7.055, 22.199], [7.227, 5.303, 23.297], [4.534, 5.477, 18.12], [0.829, 7.059, 23.717], [8.482, 1.807, 21.716], [4.638, 0.057, 22.198], [5.652, 3.62, 18.483], [4.475, 8.608, 18.057], [5.867, 5.745, 15.431], [9.888, 0.06, 22.2], [4.396, 0.049, 19.975], [5.992, 6.951, 17.43], [3.05, 8.657, 19.596], [6.08, 7.054, 23.724], [3.178, 5.501, 19.628], [5.659, 0.144, 18.312], [7.227, 8.808, 23.294], [2.948, 1.789, 19.69], [7.142, -0.049, 19.708], [9.681, -0.001, 20.043], [1.976, 5.307, 23.294], [5.754, 8.806, 21.909], [1.975, 1.808, 23.303], [8.514, 3.558, 23.672], [4.411, 3.593, 20.106], [0.822, 0.056, 23.727], [1.952, 3.691, 19.447], [9.889, 2.203, 14.329], [1.971, 7.008, 19.326], [6.814, 1.841, 18.056], [8.514, 0.056, 23.673], [9.476, 7.071, 20.075], [7.213, 3.617, 19.805], [8.426, 5.336, 19.378], [6.071, 0.057, 23.723], [0.336, 0.026, 14.309], [3.264, 0.06, 23.671], [0.826, 3.56, 23.729], [9.892, 7.059, 22.196], [8.26, 1.807, 19.566], [9.016, 6.059, 15.093], [9.89, 3.556, 22.203], [4.419, 6.042, 13.096], [8.481, 5.309, 21.712], [8.518, 7.06, 23.665], [3.234, 5.304, 21.712], [1.975, 8.811, 23.293], [3.231, 1.812, 21.717], [4.639, 3.553, 22.203], [9.74, 5.023, 17.906], [5.755, 5.302, 21.912], [0.374, 3.454, 18.226], [4.358, 7.116, 20.182], [7.153, 7.172, 19.084], [8.402, 9.014, 16.349], [5.988, 3.453, 13.862], [8.882, 6.149, 13.139], [1.989, 9.259, 17.678], [9.768, 8.21, 15.221], [0.412, 5.842, 15.302], [2.301, 8.648, 14.978], [6.427, 4.003, 15.486], [7.783, 7.298, 16.215], [4.136, 0.254, 16.48], [3.298, 2.077, 16.502], [3.383, 9.116, 16.465], [1.717, 4.754, 15.213], [2.571, 1.653, 14.916], [4.417, 6.473, 14.759], [4.91, 3.195, 16.36], [8.392, 0.042, 15.395], [1.788, 3.656, 16.58], [0.696, 8.8, 14.381], [1.178, 2.09, 13.754], [4.751, 7.909, 15.694], [6.961, 5.044, 17.707], [3.079, 5.756, 15.529], [9.761, 1.728, 18.104]]}, "run_times": ["melt and quench of 2 cells with the learned potential PET-MAD, 64 runs (168 atoms): 2,103 to 5,665 s each on 4 vCPUs (AMD EPYC, Intel Xeon).", "r²SCAN relaxation, 126 runs (168 atoms): 106 to 608 s each on 16 vCPUs (AMD EPYC, Intel Xeon).", "HSE06 single point, 4 runs (168 atoms): 455 to 755 s each on 16 vCPUs (AMD EPYC)."]}